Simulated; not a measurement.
{"formula": "CsYZnSe3", "space_group": "Cmcm", "property": "relaxed structure and ground state", "method": {"name": "r²SCAN", "program": "VASP 6.6.1", "in_general": "The crystal is relaxed with density functional theory in VASP, a plane-wave PAW code, using r²SCAN, a meta-GGA functional, with spin. DFT starts from a learned potential's guess (PET-MAD or PET-OMat) where that lies near the starting structure, and from the starting structure too where the guess goes far. A few collinear magnetic orders are tried wherever a moment survives, and the relaxation keeps the starting symmetry unless such an order lowers it. All this is at 0 K, for perfectly ordered crystals, without zero-point energy, spin–orbit coupling, a Hubbard U or long-range dispersion forces. VASP gives the energies, forces and stresses, and our own optimiser moves the atoms and the cell, with the stress corrected for the finite cutoff."}, "structure": {"cell": {"a": 4.157, "b": 16.058, "c": 10.98}, "sites": [["Cs", "4c", 0, 0.2578, 0.25], ["Y", "4a", 0, 0, 0], ["Zn", "4c", 0, 0.5388, 0.25], ["Se", "4c", 0, 0.9459, 0.25], ["Se", "8f", 0, 0.3835, 0.56]], "relaxed_in": "r²SCAN", "starting_structure": "a measured one from the Crystallography Open Database", "before_relaxation": {"space_group": "Cmcm", "cell": {"a": 4.141, "b": 15.814, "c": 10.928}, "sites": [["Cs", "4c", 0, 0.259, 0.25], ["Y", "4a", 0, 0, 0], ["Zn", "4c", 0, 0.5406, 0.25], ["Se", "4c", 0, 0.9456, 0.25], ["Se", "8f", 0, 0.3813, 0.5578]]}}, "values": {"volume_Å3_per_atom": 30.54, "density_g_per_cm3": 4.75, "formation_energy_eV_per_atom": -1.667, "cohesive_energy_eV_per_atom": 3.98, "band_gap_eV": 2.65, "least_direct_gap_eV": 2.65, "magnetic_order": "none"}, "measured": ["Measured at 153 K: a = 4.141 Å, b = 15.814 Å and c = 10.928 Å (Mitchell et al., Inorganic Chemistry, 2002; COD 4317677). The relaxed volume is 2.4% larger. In the measured cell, the relaxed fractional coordinates put every atom within 0.05 Å of its measured place."], "notes_on_the_results": {"notes": ["Relaxed CsYZnSe₃: space group Cmcm, 12 atoms in the primitive cell, 30.54 Å³ per atom, 4.75 g/cm³", "Neighbours: Cs has 8 Se (2 at 3.67, 4 at 3.72 and 2 at 3.96 Å). Y has 6 Se (4 at 2.87 and 2 at 2.88 Å) [YSe₆ octahedron]. Zn has 4 Se (2 at 2.43 and 2 at 2.56 Å) [ZnSe₄ tetrahedron, angles 107 to 118°]. Se1 has 2 Zn at 2.56 Å (109° apart), 2 Y at 2.88 Å and 2 Cs at 3.67 Å. Se2 has 1 Zn at 2.43 Å, 2 Y at 2.87 Å and 3 Cs (2 at 3.72 and 1 at 3.96 Å). The shortest Y–Zn distance is 3.50 Å.", "Formation energy: −1.667 eV per atom, from bcc Cs (space group Im-3m), hcp Y (space group P6_3/mmc, ferromagnetic in r²SCAN, unlike the real metal; the moments lower it by about 40 meV per atom), hcp Zn (space group P6_3/mmc) and trigonal Se (space group P3_121).", "Magnetism: no moments survive from a start with parallel spins.", "Band gap (r²SCAN): 2.65 eV, direct, at Γ."]}, "run_times": {"this_calculation": ["VASP, r²SCAN single point, 2 runs (12 atoms): 5.7 min (81 k-points) and 5.8 min (20 k-points, spin-polarised, light settings) on 4 vCPUs (AMD EPYC).", "The learned potential PET-OMat, finite-difference Hessian to precondition DFT's relaxation (12 atoms): 13 s on 4 vCPUs (AMD EPYC).", "VASP, r²SCAN relaxation (12 atoms, 20 k-points, 3 steps): 3.9 min on 16 vCPUs (AMD EPYC).", "VASP, r²SCAN single point with band energies (12 atoms, 48 k-points, bands at 57 k-points): 4.8 min on 16 vCPUs (AMD EPYC).", "Together these used 3.1 vCPU-hours."]}}